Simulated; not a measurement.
{"step": "Ge• + H₂ → Ge–H + H", "site": "a dangling bond on Ge, backed by three Ge", "place": "0.7 Å into the Ge from interface 1, Ge(001) under SiO₂", "stack": "SiO₂ on Ge(001)", "series": ["a molecule that passivates one dangling bond and frees an H atom (at H97, a dangling bond on Ge, backed by three Ge) in a stack of SiO₂ on Ge(001), by the molecule", "the step X• + H₂ → X–H + H (X is the site's own atom), at the dangling bonds in a stack of SiO₂ on Ge(001)"], "model": "The clean cell has 201 atoms and is 11.4 × 11.4 Å in the plane. It repeats 17 Å of Ge and 12 Å of amorphous SiO₂, with no vacuum. In the plane the Ge has r²SCAN's lattice constant (a = 5.677 Å). The film is one small, fully bonded network of about 2.2 g/cm³, which stands in for the glass. The channel's atoms with one, two and three bonds to O number 2, 5 and 0 at interface 1, and 2, 6 and 0 at interface 2. The cell is one of 48 networks that were annealed by switching bonds under a model of springs, with four H atoms on chosen sorts of site. The learned potential PET-MAD relaxed the lowest, and r²SCAN chose among eight for a low energy, a clean gap, a small field in the channel and a usual density. The cell was aged until 47 anneals and pushes with PET-MAD proposed nothing that r²SCAN put 0.01 eV lower. r²SCAN then relaxed its atoms and its period. A real interface has many local structures, and this is only one.", "method": "Plane-wave PAW DFT in our DFT code, with waves that fade out about a cutoff of 510 eV and end at 561, the one k-point (¼, ¼, ¼) and 0.01 eV of Gaussian smearing. A model of springs sketched routes for this step, with its possible partners and the sides from which they meet. A learned potential followed those, and proposed 3 routes. The meta-GGA r²SCAN took a single point at each one's top, and relaxed the ends of each, with all atoms free in a fixed lattice. It ran a climbing-image nudged elastic band of five inner images on 2 of them, and the one with about the lowest top is given, with a preference for the named bonds and for low ends. The screened hybrid HSE06 then relaxed that route's ends and band again. The values in the double range-separated hybrid HISS and the long-range corrected hybrid LC-ωPBE are single points on HSE06's structures. The values in r²SCAN+rVV10 and the GGA RPBE are single points on r²SCAN's structures. The periodic images of each stage's fitted dipole are removed by this study's own model of layered dielectrics. Every functional's start, top and end were solved with a search for lower electronic states. This is one step at one site of one model, and another mechanism can be lower. The energies have no vibrations, tunnelling or temperature.", "known_errors": "Against 10 measured activation energies of H₂'s reaction with dangling bonds and of the H's loss, with zero-point terms, HSE06 was 0.35 eV off on average (16% of their size). That missed our marks, but beat predicting no change between like cases. The others' mean misses were: HISS 0.36 eV (17%), r²SCAN 0.39 eV (18%). At the Si and Ge of a channel, its barriers counted from H₂ in the gas were on average 0.33 eV too low (21%), and its energies to free an H atom 0.48 eV too high (18%). Some of the measured barriers count from H₂ dissolved in the oxide, which could move that first error by 0.1 eV (6%) either way. Those are all in Si, SiGe, SiC or SiO₂, and no other material's, passivant's or step's energy was checked. In 162 cases drawn at random, a wider search from another seed found a top over 0.1 eV lower in r²SCAN for 11, by up to 1.05 eV (65% of its barrier). In 124 cases, VASP's r²SCAN barrier on the same structures differed by 0.01 eV on average (0.9%). A site alone was relaxed once from the clean stack's structure, with no search for lower forms. ", "conventions": "The reaction energy is the end's less the start's. Each is this route's own local minimum, with the reactants or the products side by side, and their lowest form can lie well under it. Atoms keep their numbers in the clean stack, but for added ones and the site's own H, which follow those, and z runs across the layers. Each near atom is given in one periodic image, so a bond may cross the cell's edge. An IAO charge is an atom's charge in our DFT code's intrinsic atomic orbitals.", "bonds_in_HSE06": {"broken": ["H202–H203"], "formed": ["Ge92–H202"]}, "barrier_eV": {"HSE06": 1.55, "HISS": 1.46, "LC-ωPBE": 1.35, "r²SCAN": 1.54, "r²SCAN+rVV10": 1.54, "RPBE": 1.84}, "reverse_barrier_eV": {"HSE06": 0.1, "HISS": 0.11, "LC-ωPBE": 0.15, "r²SCAN": 0.04, "r²SCAN+rVV10": 0.05, "RPBE": 0.12}, "reaction_energy_eV": {"HSE06": 1.44, "HISS": 1.35, "LC-ωPBE": 1.2, "r²SCAN": 1.5, "r²SCAN+rVV10": 1.49, "RPBE": 1.72}, "eV over the neutral dangling bond alone and H₂ in the gas": {"start": {"HSE06": 0.02, "HISS": 0.01, "LC-ωPBE": 0.04, "r²SCAN": -0.05, "r²SCAN+rVV10": -0.15, "RPBE": 0.14}, "top": {"HSE06": 1.57, "HISS": 1.47, "LC-ωPBE": 1.38, "r²SCAN": 1.49, "r²SCAN+rVV10": 1.39, "RPBE": 1.97}, "end": {"HSE06": 1.46, "HISS": 1.36, "LC-ωPBE": 1.24, "r²SCAN": 1.45, "r²SCAN+rVV10": 1.34, "RPBE": 1.85}}, "eV over the neutral passivated site alone and a free H atom": {"start": {"HSE06": -1.41, "HISS": -1.32, "LC-ωPBE": -1.16, "r²SCAN": -1.59, "r²SCAN+rVV10": -1.66, "RPBE": -1.6}, "top": {"HSE06": 0.13, "HISS": 0.14, "LC-ωPBE": 0.19, "r²SCAN": -0.05, "r²SCAN+rVV10": -0.12, "RPBE": 0.23}, "end": {"HSE06": 0.03, "HISS": 0.03, "LC-ωPBE": 0.04, "r²SCAN": -0.09, "r²SCAN+rVV10": -0.17, "RPBE": 0.11}}, "reaction_energy_between_the_separated_parts_eV": {"HSE06": 1.43, "HISS": 1.33, "LC-ωPBE": 1.19, "r²SCAN": 1.54, "r²SCAN+rVV10": 1.51, "RPBE": 1.74}, "agreement_of_the_functionals": {"spread_of_the_barrier": "0.49 eV, or 32% of HSE06's barrier", "all_give_the_reaction_energy_one_sign": true}, "paths": {"HSE06": {"distance_along_it_angstrom": [0.0, 1.89, 3.51, 5.05, 6.61, 7.82, 10.17], "uncorrected_energy_eV": [0.0, 0.05, 0.13, 0.19, 1.55, 1.49, 1.44], "lengths_angstrom": {"Ge92–H202": [5.6, 4.73, 3.69, 2.74, 1.55, 1.53, 1.53], "H202–H203": [0.75, 0.74, 0.74, 0.74, 1.64, 2.92, 4.69]}}, "r²SCAN": {"distance_along_it_angstrom": [0.0, 1.78, 3.05, 5.09, 6.72, 8.45, 10.37], "uncorrected_energy_eV": [0.0, 0.07, 0.1, 0.19, 1.54, 1.53, 1.5], "lengths_angstrom": {"Ge92–H202": [5.59, 4.78, 4.07, 2.77, 1.54, 1.53, 1.53], "H202–H203": [0.74, 0.74, 0.74, 0.74, 1.85, 3.47, 4.77]}}}, "hydrogen's_vibrations_in_r²SCAN": {"moving_atoms_with_all_others_held": ["H202", "H203"], "harmonic_modes_per_cm": {"start": [125, 177, 223, 295, 373, 4385], "top": ["295i", 231, 344, 444, 580, 2017], "end": [110, 158, 261, 525, 567, 2110], "H₂ in the gas": [4437]}, "zero_point_energy_to_add_eV": {"barrier": {"H": -0.122, "D": -0.086}, "top_over_H₂_in_the_gas": {"H": -0.05, "D": -0.04}, "reverse_barrier": {"H": -0.007, "D": -0.005}, "reaction_energy": {"H": -0.115, "D": -0.081}}}, "rates": {"about": "Estimates as (kT/h) exp(−barrier/kT), with any zero-point term above, and with no entropy or tunnelling. They are for atoms that already lie as at that end, so the supply of a reactant isn't in them. A barrier under 0.15 eV has none, nor has a path with no top between its ends, or an end that is held or that lies over a dip. The isotope ratio is from the harmonic partition functions of the modes above. An error of 0.1 eV is a factor of 18 at 125 °C, and of 6 at 400 °C.", "forward at 125 °C": {"log10_per_second": {"HSE06": -5.2, "HISS": -4.0, "LC-ωPBE": -2.6, "r²SCAN": -5.0, "r²SCAN+rVV10": -5.0, "RPBE": -8.8}, "spread_in_decades": 6.2, "rate_over_that_with_D_for_every_moving_H": 4.5}, "forward at 400 °C": {"log10_per_second": {"HSE06": 2.5, "HISS": 3.1, "LC-ωPBE": 4.0, "r²SCAN": 2.5, "r²SCAN+rVV10": 2.5, "RPBE": 0.3}, "spread_in_decades": 3.7, "rate_over_that_with_D_for_every_moving_H": 2.8}}, "electrons_in_HSE06": {"gap of Ge, eV": 0.67, "start": {"iao_charges": {"H202": 0.0, "H203": 0.0, "Ge92": 0.05}, "hirshfeld_spins": {"Ge92": 0.51}, "localised orbitals over the valence edge of Ge": [{"eV": 0.42, "spin": "down", "filling": 0.0, "largest_shares": {"Ge92": 0.34, "Ge91": 0.07, "Ge84": 0.06}}]}, "top": {"iao_charges": {"H202": -0.02, "H203": 0.01, "Ge92": 0.08}, "hirshfeld_spins": {"H203": 0.68}}, "end": {"iao_charges": {"H202": -0.01, "H203": 0.01, "Ge92": 0.08}, "hirshfeld_spins": {"H203": 0.85}, "localised orbitals over the valence edge of Ge": [{"eV": -3.12, "spin": "up", "filling": 1.0, "largest_shares": {"H203": 0.54}}]}}, "ends_in_HSE06": {"start": [{"atom": "H202", "bonds_angstrom": {"H203": 0.745}}, {"atom": "H203", "bonds_angstrom": {"H202": 0.745}}, {"atom": "Ge92", "bonds_angstrom": {"Ge83": 2.458, "Ge84": 2.463, "Ge91": 2.529}, "bond_angles_degrees": [101.9, 106.8, 107.6]}], "end": [{"atom": "H202", "bonds_angstrom": {"Ge92": 1.527}}, {"atom": "H203", "bonds_angstrom": {}}, {"atom": "Ge92", "bonds_angstrom": {"H202": 1.527, "Ge83": 2.444, "Ge84": 2.448, "Ge91": 2.502}, "bond_angles_degrees": [102.7, 107.6, 108.4, 110.0, 112.7, 114.7]}]}, "near_atoms_in_HSE06_angstrom": {"start": {"H203": [1.95, 2.08, 2.29], "H202": [1.48, 1.95, 1.72], "O195": [2.49, 0.62, -0.63], "O196": [1.98, -0.94, 1.51], "Ge92": [0.15, -1.95, -2.06], "O201": [-0.21, -0.9, 2.85], "Si109": [3.08, -0.41, 0.47], "Ge83": [-0.74, -0.04, -3.33], "O166": [-1.28, -2.9, 1.42], "O176": [0.34, 3.91, -0.61], "O136": [3.62, -1.7, -0.34], "O134": [-0.51, 4.01, 1.9], "O154": [4.31, 0.21, 1.28], "Ge91": [-1.74, -3.62, -2.25], "O172": [-2.6, -3.76, -0.69], "O158": [2.11, -0.7, 4.13], "Ge84": [2.05, -2.83, -3.35], "Si126": [0.12, 4.85, 0.68], "O159": [0.8, 4.0, 4.3], "O141": [5.2, 2.66, 1.51], "O163": [2.77, 1.71, 5.12], "O174": [3.04, 4.55, 3.14], "Si102": [2.99, 5.31, 1.71], "Si105": [2.16, 4.84, 4.47]}, "top, those over 0.1 Å from the start": {"H203": [0.0, 0.0, 0.0], "H202": [0.36, -1.46, -0.66]}, "end, those over 0.1 Å from the start": {"H203": [1.7, 2.03, 2.01], "H202": [0.42, -1.61, -0.65]}}, "other_routes_in_r²SCAN": ["Its top lies 0.01 eV under the given one's, and in it Ge83–Ge92 also breaks."], "run_times": ["r²SCAN relaxation in our DFT code (201 atoms): 65 s on 16 vCPUs (AMD EPYC).", "r²SCAN single point with a search for lower states in our DFT code, 5 runs (200 to 202 atoms): 143 to 801 s each on 16 vCPUs (AMD EPYC, Intel Xeon).", "sketches of the reaction's routes from a model of springs: 2 s on 2 vCPUs (AMD EPYC).", "searches for saddles and their ends with a learned potential, and not DFT (202 atoms): 71 s on one shared H100.", "r²SCAN single point in our DFT code, 3 runs (202 atoms): 194 to 334 s each on 16 vCPUs (Intel Xeon).", "r²SCAN relaxation of a reaction's end in our DFT code, 7 runs (200 to 202 atoms): 302 to 1,185 s each on 16 vCPUs (AMD EPYC, AMD EPYC 9755, Intel Xeon).", "r²SCAN elastic band in our DFT code, 2 runs (202 atoms): 2,207 to 4,791 s each on 32 vCPUs (Intel Xeon).", "HSE06 relaxation in our DFT code (201 atoms): 404 s on 16 vCPUs (AMD EPYC).", "HSE06 single point with a search for lower states in our DFT code (201 atoms): 45 s on one H200.", "HSE06 relaxation of a reaction's end in our DFT code, 2 runs (202 atoms): 425 to 553 s each on 32 vCPUs (Intel Xeon).", "HSE06 elastic band in our DFT code (202 atoms): 16,564 s on 60 vCPUs (AMD EPYC).", "HSE06 single point with a search for lower states in our DFT code, 4 runs (200 to 202 atoms): 44 to 48 s each on one H100.", "HSE06 relaxation of a reaction's end in our DFT code (200 atoms): 25 s on one H100.", "HISS single point with a search for lower states in our DFT code, 4 runs (200 to 202 atoms): 56 to 74 s each on one H100.", "HISS single point with a search for lower states in our DFT code (201 atoms): 64 s on one H200.", "RPBE single point with a search for lower states in our DFT code, 5 runs (200 to 202 atoms): 133 to 379 s each on 16 vCPUs (AMD EPYC, Intel Xeon).", "r²SCAN+rVV10 single point with a search for lower states in our DFT code, 5 runs (200 to 202 atoms): 259 to 813 s each on 16 vCPUs (AMD EPYC, AMD EPYC 9755, Intel Xeon).", "LC-ωPBE single point with a search for lower states in our DFT code, 5 runs (200 to 202 atoms): 75 to 97 s each on one H100.", "r²SCAN displacements of hydrogen in our DFT code, 3 runs (202 atoms): 1,108 to 1,562 s each on 16 vCPUs (AMD EPYC, Intel Xeon)."]}